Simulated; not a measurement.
{"molecule": "MoMeF", "what": "How fluoro(methyl)molybdenum ionises, takes up an electron and breaks into ions, in the gas", "formula": "CH3FMo", "ligands": {"Me": "methyl"}, "about": "Each species is calculated as one molecule in vacuum, in its lowest form found. Molecules are chosen to fill series, and some have never been made.", "series": ["The ions of MMeF, in the gas", "The ions of MoFX, in the gas", "The ions of MoMeX, in the gas", "The ions of MoMe₂₋ₙFₙ, in the gas", "The ions of MoMeFₙ, in the gas", "Ions by the loss of Me from MMeF, in the gas", "Ions by the loss of X from MoFX, in the gas", "Ions by the loss of Me from MoMeX, in the gas", "Ions by the loss of Me from MoMeFₙ, in the gas", "Ions by the loss of F from MMeF, in the gas", "Ions by the loss of F from MoFX, in the gas", "Ions by the loss of X from MoMeX, in the gas", "Ions by the loss of F from MoMeFₙ, in the gas"], "method": {"program": "PySCF 2.15.1, with density fitting. Our own code converges most of its orbitals, by direct minimisation, moves the atoms, and does some of its sums in a faster order.", "structures": "Relaxed in ωB97X-D3(BJ) and def2-TZVP (def2-SVP on C and H past 12 atoms), with core potentials beyond Kr, and with diffuse s and p functions for an anion. Differences of its forces gave the harmonic vibrations. Hirshfeld's charges and spins rest on spherical, spin-restricted Hartree–Fock atoms in their ground configurations, with fractional fillings.", "search": "A neutral's shapes, conformers and spins were searched with the learned potential OrbMol-v2, and then with DFT. Each ion was relaxed in its likely spins, first in def2-SVP, from the neutral's structure, from forms that the potential proposed and, with up to 8 atoms, from stretched and bent ones. It's the lowest form that any start reached, even if its bonds changed. Other isomers weren't searched for, and may lie lower.", "energies": "Differences of single points on those structures, with all electrons and scalar relativity (X2C), in x2c-TZVPPall with diffuse s, p and d functions (on H, x2c-TZVPall with a diffuse s). Each electronic state is the lowest found in ωB97X-D3(BJ), and the other methods start from it. Open shells are unrestricted, and so is a singlet where that was found to lower it. The main method is ωB97M-V, whose VV10 term is added after convergence, and B2GP-PLYP is a double hybrid. Each species has the spin that is lowest in ωB97M-V, unless all three other functionals put another lower. PBE0, and r²SCAN more so, tend to spread a hole or an extra electron too widely, which makes such ions too stable. An anion counts only if it holds its electron, in ωB97M-V and at its own structure, since the energy of one that doesn't depends on the basis.", "CCSD(T)": "On BHandHLYP's determinant of the same state, in x2c-QZVPPall with diffuse s to f functions (on H, x2c-TZVPPall with diffuse s and p). The empty orbitals are cut to the natural ones with fillings over about 10⁻⁴, and MP2 adds the rest. The valence is correlated, with the outer core of groups 1 to 12 and the filled d shell of groups 13 and 14. It isn't extrapolated to a complete basis.", "shared_terms": "Every method's value includes the same spin–orbit shift, from two-component X2C with Boettger's screening, in a split-valence basis, with 30% exact and 70% non-collinear Slater exchange, whose spin part is scaled where a transition metal's spin would otherwise change. In tests that scaling itself lowered a state by up to 0.14 eV (2% of an ionisation energy), and which states had it isn't recorded. The shift can also miss much of a degenerate level's lowering, which matters most in small radicals of heavy metals. Adiabatic values and thresholds are for 0 K, with the same unscaled zero-point energies. Vertical ones have none. An affinity is positive where the anion lies below the neutral.", "neutrals_whose_search_was_refined_in_PBE0-D3(BJ)_in_dft": ["MoF", "CH3"]}, "checks_against_measurements": ["On 24 measured vertical ionisation energies of transition metals' compounds (d⁰ and d¹⁰ halides and oxides, metallocenes and two carbonyls), ωB97M-V is off by a mean of 0.22 eV (2.3%), which passes the limit of 5% that was set beforehand, as do its trends. It had no case like this one, so this counts as unchecked.", "On 23 measured adiabatic ionisation energies of transition metals' compounds (small oxides, carbonyls, Cp compounds and three monofluorides), ωB97M-V is off by a mean of 0.22 eV (2.9%), which passes the limit of 5% that was set beforehand, as do its trends. It had no case like this one, so this counts as unchecked.", "On 36 measured adiabatic electron affinities of transition metals' compounds (mostly oxides and carbonyls, with only two halides), ωB97M-V is off by a mean of 0.20 eV (9.8%), which passes the limit of 12% that was set beforehand, as do its trends. It had no case like this one, so this counts as unchecked.", "On 14 measured vertical detachment energies (two thirds of them of metal halides' closed-shell anions), ωB97M-V is off by a mean of 0.13 eV (2.7%), but that is too few to judge. It gave no value for 1 more. Its mean signed error is -2.0%, and its largest is 0.22 eV. Its differences between related molecules are 17% off, and 5 of the 5 that are clearly not zero have the right sign. The other methods' mean errors are PBE0-D3(BJ) 11.1% on 14, r²SCAN-D4 15.0% on 14, B2GP-PLYP-D3(BJ) 5.4% on 14, CCSD(T) 1.2% on 14.", "On 16 measured thresholds of dissociative ionisation (of halomethanes, three hydrides and three carbonyls), ωB97M-V is off by a mean of 0.25 eV (2.1%), which passes the limit of 3% that was set beforehand, as do its trends. It had no case like this one, so this counts as unchecked.", "Vertical affinities and the other thresholds have no check of their own."], "check_of_the_search": "120 of these molecules, of up to 25 atoms, were drawn at random and calculated again from other starts, with twice the search. Of 63 main-group ones, 59 kept their ionisation energies and adiabatic affinity within 0.05 eV (about 0.5% of an ionisation energy), and in 1 a value changed by over 0.2 eV or only one search found the ion. Of 57 with a transition metal, 54 kept their ionisation energies and adiabatic affinity within 0.05 eV (about 0.5% of an ionisation energy), and in none a value changed by over 0.2 eV or only one search found the ion.", "check_in_a_second_code": "Psi4 1.11 repeated ωB97M-V's single points for 56 small molecules drawn at random, from its own first guess and with no search for the electronic state. Of 99 adiabatic ionisation energies and affinities, 88 agree within 0.02 eV (about 0.2% of an ionisation energy, or 1% of an affinity), and 9 differ by over 0.1 eV. In 8 of those Psi4's total energies are the higher, as they would be if it stopped in a higher state. The median difference is 0.3 meV. ", "doubts": ["Some of these results are doubtful; see the notes after them."], "ionisation": {"vertical_ionisation_energy": {"eV": {"ωB97M-V": 8.04, "PBE0-D3(BJ)": 8.16, "r²SCAN-D4": 8.26, "B2GP-PLYP-D3(BJ)": 8.13, "CCSD(T)": 8.21}, "agreement": "They agree on its sign, and span 0.22 eV (3% of ωB97M-V's).", "of_which_eV": {"spin–orbit": -0.02}}, "adiabatic_ionisation_energy": {"eV": {"ωB97M-V": 7.93, "PBE0-D3(BJ)": 8.03, "r²SCAN-D4": 8.14, "B2GP-PLYP-D3(BJ)": 8.01, "CCSD(T)": 8.11}, "agreement": "They agree on its sign, and span 0.21 eV (3% of ωB97M-V's).", "of_which_eV": {"zero-point": 0.0, "spin–orbit": -0.02}}, "the_ion's_relaxation_from_the_neutral's_structure_in_ωB97M-V_eV": -0.11, "the_orbital_that_is_emptied_in_ωB97M-V": {"percent_on": {"Mo 4d": 46, "Mo 5s": 39, "C 2p": 5, "beyond the free atoms' filled and partly filled shells": 5}, "rms_radius_Å": 1.6, "without_that_electron_it_is_a": "quartet"}}, "attachment": {"vertical_electron_affinity": {"eV": {"ωB97M-V": 0.7, "PBE0-D3(BJ)": 0.52, "r²SCAN-D4": 0.49, "B2GP-PLYP-D3(BJ)": 0.56, "CCSD(T)": 0.74}, "agreement": "They agree on its sign, and span 0.25 eV (36% of ωB97M-V's).", "of_which_eV": {"spin–orbit": 0.0}}, "adiabatic_electron_affinity": {"eV": {"ωB97M-V": 0.93, "PBE0-D3(BJ)": 0.96, "r²SCAN-D4": 0.88, "B2GP-PLYP-D3(BJ)": 0.95, "CCSD(T)": 1.07}, "agreement": "They agree on its sign, and span 0.19 eV (20% of ωB97M-V's).", "of_which_eV": {"zero-point": 0.05, "spin–orbit": 0.0}}, "anion's_vertical_detachment_energy": {"eV": {"ωB97M-V": 1.86, "PBE0-D3(BJ)": 2.01, "r²SCAN-D4": 2.0, "B2GP-PLYP-D3(BJ)": 1.9, "CCSD(T)": 1.96}, "agreement": "They agree on its sign, and span 0.15 eV (8% of ωB97M-V's).", "of_which_eV": {"spin–orbit": -0.04}}, "the_ion's_relaxation_from_the_neutral's_structure_in_ωB97M-V_eV": -0.18, "the_extra_electron's_orbital_in_the_relaxed_anion_in_ωB97M-V": {"percent_on": {"Mo 4d": 73, "Mo 5s": 17, "F 2p": 5}, "rms_radius_Å": 1.5, "without_that_electron_it_is_a": "quintet"}}, "breaking": {"a_threshold_is": "The least energy that an electron has to bring, for two parts at rest in their lowest forms. An ion can appear later than that, since no barrier or rate of breaking is calculated, and attachment happens only at the molecule's resonances, which aren't calculated either. A negative threshold means that the step gives out energy. To break a bond into neutrals or an ion pair, an electron usually has to excite the molecule first, which can take several eV more than the energy given. Only the breaks that are listed were calculated, and another, such as one within a ligand or the loss of H2 or HX, may need less.", "breaks": [{"parts": [{"species": "MoF", "name": "molybdenum monofluoride", "spins": {"MoF": "sextet", "MoF⁺": "quintet", "MoF⁻": "quintet"}, "in_ωB97M-V_eV": {"adiabatic ionisation energy": 7.86, "adiabatic electron affinity": 0.88}}, {"species": "CH3", "name": "methyl radical", "spins": {"CH3": "doublet", "CH3⁺": "singlet", "CH3⁻": "singlet"}, "in_ωB97M-V_eV": {"adiabatic ionisation energy": 9.74, "adiabatic electron affinity": 0.05}}], "thresholds": [{"bond dissociation energy at 0 K": "MoMeF → MoF + CH3", "eV": {"ωB97M-V": 2.44, "PBE0-D3(BJ)": 2.41, "r²SCAN-D4": 2.31, "B2GP-PLYP-D3(BJ)": 2.44, "CCSD(T)": 2.42}, "agreement": "They agree on its sign, and span 0.13 eV (5% of ωB97M-V's).", "of_which_eV": {"zero-point": -0.13, "spin–orbit": 0.0}}, {"dissociative ionisation": "e⁻ + MoMeF → MoF⁺ + CH3 + 2 e⁻", "eV": {"ωB97M-V": 10.3, "PBE0-D3(BJ)": 10.45, "r²SCAN-D4": 10.57, "B2GP-PLYP-D3(BJ)": 10.34, "CCSD(T)": 10.43}, "agreement": "They agree on its sign, and span 0.27 eV (3% of ωB97M-V's).", "of_which_eV": {"zero-point": -0.12, "spin–orbit": -0.01}, "dissociation_energy_of_MoMeF⁺_into_these_in_ωB97M-V_eV": 2.37}, {"dissociative ionisation": "e⁻ + MoMeF → MoF + CH3⁺ + 2 e⁻", "eV": {"ωB97M-V": 12.17, "PBE0-D3(BJ)": 12.4, "r²SCAN-D4": 12.46, "B2GP-PLYP-D3(BJ)": 12.22, "CCSD(T)": 12.23}, "agreement": "They agree on its sign, and span 0.29 eV (2% of ωB97M-V's).", "of_which_eV": {"zero-point": -0.09, "spin–orbit": 0.0}, "dissociation_energy_of_MoMeF⁺_into_these_in_ωB97M-V_eV": 4.24}, {"dissociative attachment": "e⁻ + MoMeF → MoF⁻ + CH3", "eV": {"ωB97M-V": 1.56, "PBE0-D3(BJ)": 1.76, "r²SCAN-D4": 1.7, "B2GP-PLYP-D3(BJ)": 1.65, "CCSD(T)": 1.48}, "agreement": "They agree on its sign, and span 0.28 eV (18% of ωB97M-V's).", "of_which_eV": {"zero-point": -0.14, "spin–orbit": 0.0}, "dissociation_energy_of_MoMeF⁻_into_these_in_ωB97M-V_eV": 2.49}, {"dissociative attachment": "e⁻ + MoMeF → MoF + CH3⁻", "eV": {"ωB97M-V": 2.39, "PBE0-D3(BJ)": 2.48, "r²SCAN-D4": 2.44, "B2GP-PLYP-D3(BJ)": 2.49, "CCSD(T)": 2.37}, "agreement": "They agree on its sign, and span 0.12 eV (5% of ωB97M-V's).", "of_which_eV": {"zero-point": -0.16, "spin–orbit": 0.0}, "dissociation_energy_of_MoMeF⁻_into_these_in_ωB97M-V_eV": 3.31}, {"ion pair": "e⁻ + MoMeF → MoF⁺ + CH3⁻ + e⁻", "eV": {"ωB97M-V": 10.25, "PBE0-D3(BJ)": 10.53, "r²SCAN-D4": 10.7, "B2GP-PLYP-D3(BJ)": 10.39, "CCSD(T)": 10.38}, "agreement": "They agree on its sign, and span 0.45 eV (4% of ωB97M-V's).", "of_which_eV": {"zero-point": -0.15, "spin–orbit": -0.01}}]}, {"parts": [{"species": "MoMe", "name": "methylmolybdenum", "spins": {"MoMe": "sextet", "MoMe⁺": "quintet", "MoMe⁻": "quintet"}, "in_ωB97M-V_eV": {"adiabatic ionisation energy": 7.16, "adiabatic electron affinity": 0.58}}, {"species": "F", "name": "fluorine atom", "spins": {"F": "doublet", "F⁺": "triplet", "F⁻": "singlet"}, "in_ωB97M-V_eV": {"adiabatic ionisation energy": 17.43, "adiabatic electron affinity": 3.34}}], "thresholds": [{"bond dissociation energy at 0 K": "MoMeF → MoMe + F", "eV": {"ωB97M-V": 5.23, "PBE0-D3(BJ)": 5.03, "r²SCAN-D4": 5.19, "B2GP-PLYP-D3(BJ)": 5.17, "CCSD(T)": 5.15}, "agreement": "They agree on its sign, and span 0.20 eV (4% of ωB97M-V's).", "of_which_eV": {"zero-point": -0.06, "spin–orbit": 0.0}}, {"dissociative ionisation": "e⁻ + MoMeF → MoMe⁺ + F + 2 e⁻", "eV": {"ωB97M-V": 12.38, "PBE0-D3(BJ)": 12.38, "r²SCAN-D4": 12.74, "B2GP-PLYP-D3(BJ)": 12.42, "CCSD(T)": 12.52}, "agreement": "They agree on its sign, and span 0.36 eV (3% of ωB97M-V's).", "of_which_eV": {"zero-point": -0.06, "spin–orbit": 0.0}, "dissociation_energy_of_MoMeF⁺_into_these_in_ωB97M-V_eV": 4.45}, {"dissociative ionisation": "e⁻ + MoMeF → MoMe + F⁺ + 2 e⁻", "eV": {"ωB97M-V": 22.66, "PBE0-D3(BJ)": 22.46, "r²SCAN-D4": 22.71, "B2GP-PLYP-D3(BJ)": 22.54, "CCSD(T)": 22.48}, "agreement": "They agree on its sign, and span 0.25 eV (1% of ωB97M-V's).", "of_which_eV": {"zero-point": -0.06, "spin–orbit": 0.0}, "dissociation_energy_of_MoMeF⁺_into_these_in_ωB97M-V_eV": 14.73}, {"dissociative attachment": "e⁻ + MoMeF → MoMe⁻ + F", "eV": {"ωB97M-V": 4.64, "PBE0-D3(BJ)": 4.68, "r²SCAN-D4": 4.83, "B2GP-PLYP-D3(BJ)": 4.72, "CCSD(T)": 4.52}, "agreement": "They agree on its sign, and span 0.31 eV (7% of ωB97M-V's).", "of_which_eV": {"zero-point": -0.08, "spin–orbit": 0.0}, "dissociation_energy_of_MoMeF⁻_into_these_in_ωB97M-V_eV": 5.57}, {"dissociative attachment": "e⁻ + MoMeF → MoMe + F⁻", "eV": {"ωB97M-V": 1.89, "PBE0-D3(BJ)": 1.81, "r²SCAN-D4": 1.9, "B2GP-PLYP-D3(BJ)": 1.82, "CCSD(T)": 1.81}, "agreement": "They agree on its sign, and span 0.09 eV (5% of ωB97M-V's).", "of_which_eV": {"zero-point": -0.06, "spin–orbit": 0.0}, "dissociation_energy_of_MoMeF⁻_into_these_in_ωB97M-V_eV": 2.82}, {"ion pair": "e⁻ + MoMeF → MoMe⁺ + F⁻ + e⁻", "eV": {"ωB97M-V": 9.05, "PBE0-D3(BJ)": 9.16, "r²SCAN-D4": 9.45, "B2GP-PLYP-D3(BJ)": 9.07, "CCSD(T)": 9.17}, "agreement": "They agree on its sign, and span 0.40 eV (4% of ωB97M-V's).", "of_which_eV": {"zero-point": -0.06, "spin–orbit": 0.0}}]}], "notes": ["In ωB97M-V the lowest dissociative ionisation here is e⁻ + MoMeF → MoF⁺ + CH3 + 2 e⁻, at 10.30 eV. It's the lowest in the other methods too.", "In ωB97M-V the lowest dissociative attachment here is e⁻ + MoMeF → MoF⁻ + CH3, at 1.56 eV. It's the lowest in the other methods too."]}, "structures": [{"species": "MoMeF", "spin": "quintet", "⟨S²⟩_in_ωB97M-V": 6.02, "spins_relaxed": ["singlet", "triplet", "quintet"], "starts_relaxed": {"by the learned potential": 58, "by DFT": 15}, "in_ωB97X-D3(BJ)": {"parts": [{"part": "Mo", "count": 1, "Hirshfeld_charge_e": 0.51, "Hirshfeld_spin": 3.8}, {"part": "Me", "count": 1, "distances_Å": {"Mo–C": 2.096}, "Hirshfeld_charge_e": -0.2, "Hirshfeld_spin": 0.1}, {"part": "F", "count": 1, "distances_Å": {"Mo–F": 1.884}, "Hirshfeld_charge_e": -0.32, "Hirshfeld_spin": 0.1}], "angles_degrees": {"C–Mo–F": [124]}, "zero_point_energy_eV": 0.982, "harmonic_wavenumbers_cm⁻¹": "136 174 449 576 608 641 1212 1414 1449 2963 3087 3132", "atoms_Å": "Mo 0.000 0.000 0.000; C 0.254 -0.839 1.903; H 0.440 -1.917 1.909; H 1.000 -0.342 2.530; H -0.738 -0.668 2.363; F 1.349 0.028 -1.315"}}, {"species": "MoMeF⁺", "spin": "quartet", "⟨S²⟩_in_ωB97M-V": 3.77, "spins_relaxed": ["doublet", "quartet", "sextet"], "starts_relaxed": {"by the learned potential": 44, "by DFT": 13}, "in_ωB97X-D3(BJ)": {"parts": [{"part": "Mo", "count": 1, "Hirshfeld_charge_e": 1.15, "Hirshfeld_spin": 2.83}, {"part": "Me", "count": 1, "distances_Å": {"Mo–C": 2.034}, "Hirshfeld_charge_e": 0.05, "Hirshfeld_spin": 0.05}, {"part": "F", "count": 1, "distances_Å": {"Mo–F": 1.816}, "Hirshfeld_charge_e": -0.19, "Hirshfeld_spin": 0.11}], "angles_degrees": {"C–Mo–F": [119]}, "zero_point_energy_eV": 0.986, "harmonic_wavenumbers_cm⁻¹": "151 171 473 512 622 748 1240 1378 1409 2985 3091 3130", "atoms_Å": "Mo 0.000 0.000 0.000; C 0.350 -0.879 1.800; H 0.535 -1.953 1.700; H 1.169 -0.388 2.338; H -0.593 -0.723 2.354; F 1.315 -0.021 -1.252"}}, {"species": "MoMeF⁻", "spin": "sextet", "⟨S²⟩_in_ωB97M-V": 8.76, "spins_relaxed": ["doublet", "quartet", "sextet"], "electronic_energies_of_other_low_spins_over_this_one_eV": {"quartet": {"ωB97M-V": 0.09, "PBE0-D3(BJ)": 0.36, "r²SCAN-D4": 0.35, "B2GP-PLYP-D3(BJ)": 0.27}}, "starts_relaxed": {"by the learned potential": 60, "by DFT": 18}, "in_ωB97X-D3(BJ)": {"parts": [{"part": "Mo", "count": 1, "Hirshfeld_charge_e": 0.01, "Hirshfeld_spin": 4.72}, {"part": "Me", "count": 1, "distances_Å": {"Mo–C": 2.268}, "Hirshfeld_charge_e": -0.51, "Hirshfeld_spin": 0.17}, {"part": "F", "count": 1, "distances_Å": {"Mo–F": 2.077}, "Hirshfeld_charge_e": -0.5, "Hirshfeld_spin": 0.1}], "angles_degrees": {"C–Mo–F": [180]}, "zero_point_energy_eV": 0.93, "harmonic_wavenumbers_cm⁻¹": "74 76 428 432 506 506 1140 1451 1451 2947 2997 2998", "atoms_Å": "Mo 0.000 0.000 0.000; C -0.579 -0.604 2.108; H -0.550 -1.696 2.266; H 0.087 -0.171 2.875; H -1.600 -0.287 2.382; F 0.535 0.558 -1.927"}}], "notes_on_the_results": {"doubts": ["The quartet of MoMeF⁻ lies too close to its sextet to be sure of its spin.", "The methods disagree on the spin of MoF⁻: the septet is lower in r²SCAN-D4, by up to 0.07 eV. The relaxed MoF⁻ is taken as the quintet in every method.", "In the reference determinant of B2GP-PLYP-D3(BJ), MoMe⁻ is a mixture of spins (⟨S²⟩ is 6.60, against 6.00 for a pure quintet), which makes B2GP-PLYP-D3(BJ) less sure.", "In the reference determinant of CCSD(T), MoMeF⁻ at the neutral's structure is a mixture of spins (⟨S²⟩ is 4.10, against 3.75 for a pure quartet), which makes CCSD(T) and B2GP-PLYP-D3(BJ) less sure."]}, "run_times": ["search over shapes, conformers and spins, with the learned potential OrbMol-v2, 2 runs (5 to 6 atoms): 14 to 34 s each on 4 vCPUs (AMD EPYC).", "ωB97X-D3(BJ) relaxations of a neutral species, with its vibrations, and its single points in four functionals and with spin–orbit coupling, and its ions at that structure, its Hartree–Fock orbitals and its dipole in small fields, in PySCF, 5 runs (1 to 6 atoms): 14 to 828 s each on 4 vCPUs (AMD EPYC).", "CCSD(T) in a quadruple-zeta basis, in PySCF, 12 runs (2 to 6 atoms): 30 to 620 s each on 8 vCPUs (AMD EPYC, Intel Xeon).", "search over the ions' shapes, conformers and spins, with the learned potential OrbMol-v2, 3 runs (4 to 6 atoms): 24 to 50 s each on 4 vCPUs (AMD EPYC).", "ωB97X-D3(BJ) relaxations of a cation, with its vibrations, and its single points in four functionals and with spin–orbit coupling, in PySCF, 5 runs (1 to 6 atoms): 10 to 531 s each on 4 vCPUs (AMD EPYC, Intel Xeon).", "ωB97X-D3(BJ) relaxations of an anion, with its vibrations, and its single points in four functionals and with spin–orbit coupling, in PySCF, 5 runs (1 to 6 atoms): 13 to 856 s each on 4 vCPUs (AMD EPYC).", "CCSD(T) in a quadruple-zeta basis, in PySCF, 6 runs (1 to 4 atoms): 7 to 14 s each on 4 vCPUs (AMD EPYC)."]}